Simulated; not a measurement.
{"formula": "Mo2AlB2", "space_group": "P4/mbm", "property": "optical response and colour of a metal", "method": {"name": "r²SCAN", "program": "dft", "known_error": "In our tests on 21 metals, its reflectance near 633 nm missed the measured one by 4 percentage points in the median, but by 19 to 28 in copper, TiN and AuAl₂, and in an earlier test by 38 in VN."}, "notes": ["The spectrum is that of independent particles, without local fields or spin–orbit coupling. The free electrons' damping isn't calculated, but taken as 0.1 eV. The transitions between bands are smeared by 0.1 eV, and their lifetimes, which would smooth peaks and dips, are left out.", "A reflectance is a flat surface's at normal incidence, and the colour is that of its mirror reflection in daylight. They and ε are means over polarisations. The film is free-standing and has that mean ε, and the sunlight is AM1.5G. The sphere is far smaller than the wavelength, and a value for a range is a mean over photon energy.", "The lowest plasmon is taken as the first energy at which ε₁ rises through zero with an ε₂ under 2, or under 5 if that zero is sharp. The strongest peak of energy loss can lie far higher. Over 8 eV ε₁ often grazes zero, so the plasmon can be many eV wide, and another zero could have counted. Its energy hasn't been tested against measurement."], "structure": {"cell": {"a": 5.852, "c": 3.159}, "sites": [["Mo", "4g", 0.1744, 0.6744, 0], ["Al", "2b", 0, 0, 0.5], ["B", "4h", 0.3883, 0.8883, 0.5]], "relaxed_in": "r²SCAN", "starting_structure": "a calculated one from the Alexandria database"}, "values": {"unscreened_plasma_energy_of_free_electrons_eV": 4.44, "least_unscreened_plasma_energy_over_polarisations_eV": 3.74, "polarisation_of_plasmon_and_onset": "along c", "lowest_plasmon_eV": 23.31, "interband_onset_eV": null, "reflectance_percent": {"450 nm": 56, "550 nm": 49, "633 nm": 49, "650 nm": 48}, "permittivity_at_633_nm": {"ε1": 18, "ε2": 16}, "interband_ε2": {"0.5 eV": 15, "0.75 eV": 12, "1 eV": 11, "1.25 eV": 9.7, "1.5 eV": 7.4, "2 eV": 15, "3 eV": 26, "5 eV": 11}, "colour_CIELAB": {"L*": 76, "a*": 1, "b*": -6, "C*": 6}, "sunlight_absorbed_by_an_opaque_piece_percent": 50, "daylight_through_a_10_nm_film_percent": 19, "width_of_hyperbolic_range_eV": 0.0, "absorption_of_a_small_sphere_in_water_um2_per_um3": {"400 to 700 nm": 6.7, "700 to 1350 nm": 5.0}, "mean_interband_ε2_from_800_to_2500_nm": 11}, "ground_state": {"method": "r²SCAN", "program": "dft", "energy_above_hull_meV_per_atom": 0, "magnetic_order": "none"}, "notes_on_the_results": {"notes": ["The free electrons' plasma energy is 4.44 eV (3.7 across c and 5.6 along c). The plasmon is given for light polarised along c, where the crystal conducts best. That polarisation's ε₁ first rises through zero at 1.30 eV, but with an ε₂ of 8.2 that is too damped to count as a plasmon. The lowest zero that is sharp, or has little loss, is the plasmon at 23.31 eV.", "Up to 8 eV, the mean ε₂ of the transitions between bands has local peaks of 30 at 2.8 eV and 13 at 5.2 eV. For light polarised along c, the ε₂ of the transitions between bands is already over 1 at 0.3 eV, the lowest energy that is looked at, so no onset is given. A clear window, in which it stays under 1 just above the plasmon, is looked for only where the plasmon lies under 5 eV.", "At 633 nm, depending on the polarisation, it reflects 46% across c and 53% along c, a contrast of 6 points by the unrounded values.", "Between 0.5 and 5 eV, a small sphere of it in water absorbs with its most prominent peak at 4.42 eV, where its cross-section for each volume is 45 μm² per μm³ and ε is −0.60 + 9.5i for the polarisation that absorbs most. The sphere's plasmon needs ε₁ near −3.5 and a small ε₂.", "From 2.85 eV to 3.77 eV, ε₁ is negative for one polarisation and positive for another, and that is the widest of several such stretches. But to count as hyperbolic it has to be larger in size than ε₂ in both, and no such range is 0.05 eV wide. Within that stretch it comes nearest at 3.04 eV, where ε is −3.5 + 24i across c and 8.4 + 25i along c."]}, "run_times": {"this_property": ["r²SCAN single point with independent-particle optics (10 atoms, 576 k-points, 288-point k-mesh for the optics, 95 bands, k·p interpolation between the k-points): 53 s on 4 vCPUs (AMD EPYC)."]}}